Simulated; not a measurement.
{"formula": "K2SnBr6", "space_group": "Fm-3m", "property": "infrared spectrum", "method": {"name": "r²SCAN+rVV10, from the harmonic vibrations at Γ and the Born charges, with the response to a field in r²SCAN", "program": "dft", "known_error": "In our tests of r²SCAN on 200 measured infrared and Raman lines of 41 crystals, half of the frequencies were within 1.6% and nine in ten within 7%, soft ones worst, but no intensity was compared with a measurement."}, "notes": ["By symmetry, the optical modes are A1g + Eg + 2T2g, seen in Raman spectra alone; 3T1u, seen in infrared spectra alone; and T1g + T2u, seen in neither.", "Only a few kinds of bond are examined in naming a mode's motion, so it may also stretch others.", "The lines are at their harmonic, transverse frequencies, and a negative one is imaginary. Stability away from Γ wasn't calculated. Intensities are areas, averaged over directions and for a mole of the formula as it's written. A relative one has the largest as 100, and is null where symmetry forbids the line. Only the main shares of the kinetic energy are given.", "The values leave out spin–orbit coupling.", "The remaining notes are on the crystal's structure and ground state.", "A real form can lie above another if it is made at high pressure or temperature. DFT can also misrank two forms, as r²SCAN puts rutile above anatase, and hcp Co above bcc.", "The gap of a halide in r²SCAN+rVV10 is typically 25 to 35% too narrow, by our tests."], "caution": "Some of these results are doubtful; see the notes after them.", "values": {"infrared_active_lines": 3, "strongest_line_cm-1": null, "as_calculated_for_the_unstable_structure": {"strongest_line_cm-1": 221, "its_intensity_km_per_mol": 486, "total_intensity_km_per_mol": 827, "highest_polar_longitudinal_frequency_cm-1": 242, "lines": [{"frequency_cm-1": -35, "symmetry": "T1g", "relative_intensity": null, "raman_active": false, "kinetic_energy": "Br 100%", "motion": "turns SnBr₆ groups"}, {"frequency_cm-1": 48, "symmetry": "T1u", "relative_intensity": 57, "raman_active": false, "kinetic_energy": "K 88%"}, {"frequency_cm-1": 53, "symmetry": "T2g", "relative_intensity": null, "raman_active": true, "kinetic_energy": "K 100%"}, {"frequency_cm-1": 64, "symmetry": "T2u", "relative_intensity": null, "raman_active": false, "kinetic_energy": "Br 100%", "motion": "bends SnBr₆ groups"}, {"frequency_cm-1": 104, "symmetry": "T2g", "relative_intensity": null, "raman_active": true, "kinetic_energy": "Br 100%", "motion": "bends SnBr₆ groups"}, {"frequency_cm-1": 114, "symmetry": "T1u", "relative_intensity": 13, "raman_active": false, "kinetic_energy": "Br 73%, Sn 27%", "motion": "bends SnBr₆ groups"}, {"frequency_cm-1": 146, "symmetry": "Eg", "relative_intensity": null, "raman_active": true, "kinetic_energy": "Br 100%", "motion": "stretches Sn–Br antisymmetrically"}, {"frequency_cm-1": 196, "symmetry": "A1g", "relative_intensity": null, "raman_active": true, "kinetic_energy": "Br 100%", "motion": "stretches Sn–Br symmetrically"}, {"frequency_cm-1": 221, "symmetry": "T1u", "relative_intensity": 100, "raman_active": false, "kinetic_energy": "Sn 53%, Br 47%", "motion": "stretches Sn–Br antisymmetrically"}]}}, "structure": {"cell": {"a": 10.495}, "sites": [["K", "8c", 0.25, 0.25, 0.25], ["Sn", "4a", 0, 0, 0], ["Br", "24e", 0.2484, 0, 0]], "relaxed_in": "r²SCAN+rVV10", "starting_structure": "a calculated one from the Materials Project"}, "ground_state": {"method": "r²SCAN+rVV10", "program": "dft", "energy_above_hull_meV_per_atom": 16, "magnetic_order": "none"}, "notes_on_the_results": {"notes": ["No line or strength counts as a value, since the structure is unstable.", "The Born charges, as means over directions and each element's atoms, are 1.28 for K, 3.57 for Sn and −1.02 for Br. A line's dipole needn't follow from the mean Born charges, since their principal values run from −1.63 to −0.71 for Br. A flat surface's strongest phonon polariton, at which the permittivity is −1, lies at 237 cm⁻¹.", "An imaginary frequency means that in r²SCAN+rVV10 the crystal would distort along that vibration. Moving the atoms along the vibration at 35i cm⁻¹ would lower the space group to I4/m, R-3 or C2/m, or further, depending on how its components are combined.", "The remaining notes are on the crystal's structure and ground state.", "The crystal lies 16 meV per atom above another structure of this formula, one from the Materials Project in space group P2_1/c."]}, "run_times": {"this_property": ["r²SCAN+rVV10 finite-difference Γ-point phonons with their ground state (9 atoms, 5×5×5 k-mesh): 20 s on 16 vCPUs (AMD EPYC).", "r²SCAN DFPT permittivity and Born charges with their ground state (9 atoms, 5×5×5 k-mesh, further k-points of its own for the field's response): 13 s on 16 vCPUs (Intel Xeon).", "Together these used 8.8 vCPU-minutes."]}}